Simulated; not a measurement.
{"formula": "Sb2S3", "space_group": "C2/m", "property": "orbital make-up of the electronic states", "method": {"name": "r²SCAN+rVV10, with Löwdin's projections of the states", "program": "our DFT code", "known_error": "In our tests on 61 crystals, our DFT code and VASP agreed within 0.05 eV on a centre and 1 point on a share nine times in ten, but another choice of orbitals often changes a share by 10 to 60% of itself, and typically moves a centre by 0.1 eV, or by 0.3 for an early metal's d and 0.7 for a metal's p."}, "notes": ["Our DFT code projects the states on free atoms' orbitals, made orthogonal by Löwdin's method, and our own script averages over energy, so counts and shares are approximate.", "A shell's centre is the mean energy of the middle 80% of its filled states, over all its element's atoms, and its marks are the means around their 10% and 90% points. Its count includes its share of the bonds, so a formally empty shell has one too.", "Energies are from the valence-band top, and states are counted down to −17 eV. A shell may have gaps between its marks, so its centre is a mean and needn't be a level. Weight in a distant band can pull a mark far out, and the centre too.", "The shares of the highest filled and the lowest empty state are means over any states that are degenerate with them. Those within 0.3 eV can differ, since a flatter band nearby can outweigh that state.", "The rest of the states lies in shells that aren't named, such as most elements' outer s, or in no orbital, as between the atoms.", "These states are calculated without spin–orbit coupling, which would split Sb 5p.", "The remaining notes are on the crystal's structure and ground state.", "The gap in r²SCAN+rVV10 is typically 20 to 30% too narrow, by our tests."], "caution": "The crystal's structure or ground state is in some doubt; see the notes after the results.", "values": {"filled_shells": {"Sb 5s": {"electrons_per_atom": 1.8, "centre_eV": -8.31, "lower_mark_eV": -13.7, "upper_mark_eV": -1.3}, "Sb 5p": {"electrons_per_atom": 2.4, "centre_eV": null, "lower_mark_eV": null, "upper_mark_eV": -1.6}, "S 3p": {"electrons_per_atom": 4.6, "centre_eV": -2.71, "lower_mark_eV": -6.2, "upper_mark_eV": -0.7}}, "shares_within_0.3_eV_of_the_valence_band_top_percent": {"S 3p": 77, "Sb 5s": 13, "Sb 5p": 7, "the rest": 3}, "shares_within_0.3_eV_of_the_conduction_band_bottom_percent": {"Sb 5p": 53, "S 3p": 26, "Sb 5s": 6, "the rest": 15}, "shares_of_the_highest_filled_state_percent": {"S 3p": 81, "Sb 5s": 13, "Sb 5p": 3, "the rest": 3}, "shares_of_the_lowest_empty_state_percent": {"Sb 5p": 58, "S 3p": 25, "Sb 5s": 4, "the rest": 13}}, "structure": {"cell": {"a": 14.374, "b": 3.793, "c": 9.482, "beta": 97.82}, "sites": [["Sb", "4i", 0.0068, 0, 0.2928], ["Sb", "4i", 0.2461, 0, 0.6832], ["S", "4i", 0.1509, 0, 0.1715], ["S", "4i", 0.3533, 0, 0.5034], ["S", "4i", 0.4301, 0, 0.1468]], "relaxed_in": "r²SCAN+rVV10", "starting_structure": "a guess, made by putting other elements into another crystal's structure, and relaxing or resizing it with learned potentials"}, "ground_state": {"method": "r²SCAN+rVV10", "program": "our DFT code", "energy_above_hull_meV_per_atom": 41, "magnetic_order": "none"}, "notes_on_the_results": {"notes": ["Part of Sb 5p lies far down, among the s bands, which pull its lower mark down to −12.4 eV, and can pull its centre too, which comes out at −4.51 eV, so neither is given as a value.", "The remaining notes are on the crystal's structure and ground state.", "Started from a learned potential's guess instead, DFT relaxes the crystal into another form, with space group C2/m and 24.91 Å³ per atom, which is 13 meV per atom lower.", "The crystal lies 41 meV per atom above another structure of this formula, one from the Materials Project in space group Pnma."]}, "run_times": {"this_property": ["Our DFT code, r²SCAN+rVV10 single point with density of states (10 atoms, 147 k-points, 1,350-point k-mesh for the density of states): 19 s on 16 vCPUs (AMD EPYC)."]}}